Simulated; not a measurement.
{"material": "C2/m NbSb₂(20-1) on Cmcm NbB(111)", "family": "joints between two conductors", "design": {"substrate": "NbB", "film": "NbSb2", "fit": 1}, "method": "One abrupt interface between two stoichiometric slabs in vacuum, at 0 K, with the film strained to the substrate. Indices are on the axes of each space group's standard setting. Each crystal was relaxed beforehand in r²SCAN+rVV10 in VASP. The learned potential PET-MAD ranked its faces and endings, and with D3 chose the arrangement, and but for magnetic metals and some other magnets set the film's thinning and inner displacements and each slab's far face, which DFT holds as they are. r²SCAN+rVV10 in our DFT code (PAW, 480 eV, dipole correction) relaxed up to 6 Å on each side of the interface, and the same atoms of each slab alone, for up to three pairs of endings. The values are those of the pair with the highest work of separation less the cost of its two cuts, which is the potential's less what the bare slabs gain in DFT.", "check_against_measurements": {"summary": "The works were compared with published values for 30 pairs. The 6 pairs of solid elements, whose values rest on estimated surface energies, were 0.27 J/m² off (root mean square), but the 24 of a metal on a carbide, nitride or boride, mostly measured as liquid drops and then raised by 28% (the median by which the solid metals' calculated surface energies exceed their liquids' measured surface tensions), were 1.3 J/m² too high on average, and their differences hardly beat predicting none (1.15 against 1.26 J/m²). The work functions of 41 faces, nearly all of elements, were 0.31 eV off, and 0.11 eV too low on average. Works between other compounds, and the distance, are unchecked. About a fifth of the library was added after this comparison: most of its magnets, ordered alloys and semimetals, every crystal of over 24 atoms, and those with Pr, Nd or a noble gas.", "properties": {"work of separation": {"bar": "missed, with an error in a change of 1.18 J/m², against a bar of 0.45 and 1.44 for predicting no change", "least_change_taken_as_resolved": "1.45 J/m²"}, "contact potential": {"bar": "missed, with an error in a change of 0.41 eV, against a bar of 0.30 and 0.82 for predicting no change", "least_change_taken_as_resolved": "0.45 eV"}}}, "warnings": ["Nothing tests how far the two crystals would react in time, or whether this interface could be grown. Other faces, endings or oxygen contents can give very different values."], "caution": "Some of these results are doubtful; see the notes after them.", "substrate": {"formula": "NbB", "space_group": "Cmcm", "lattice_lengths_A": [3.292, 8.725, 3.164], "face": "(111)", "cells_in_the_ending": 1, "outer_planes_before_relaxing": "NbB, NbB at 0.7 Å, NbB at 2.3 Å, NbB at 3.0 Å", "on_the_relaxed_bare_face": "each element's outermost atom lies at a depth of 0.0 Å for B and 0.1 Å for Nb", "bare_work_function_eV": 4.22}, "film": {"formula": "NbSb2", "space_group": "C2/m", "lattice_lengths_A": [10.262, 3.658, 8.371], "face": "(20-1)", "cells_in_the_ending": 1, "outer_planes_before_relaxing": "Sb, Sb at 0.3 Å, Nb at 1.0 Å, Nb at 2.1 Å", "on_the_relaxed_bare_face": "each element's outermost atom lies at a depth of 0.0 Å for Sb and 0.9 Å for Nb", "note": "The lattice lengths are the unstrained crystal's, and the bare levels the strained film's.", "bare_work_function_eV": 4.79}, "fit": "3 cells of NbSb₂(20-1) on 4 of NbB(111), with [1-32] along [31-4], in 82.4 Å² and 150 atoms; the film is strained by +3.0% and −0.3% in the plane and −0.5% along its normal", "values": {"work_of_separation_J_per_m2": 2.39, "shortest_distance_across_A": 2.39, "contact_potential_eV": 0.57}, "standard_errors": {}, "definitions": {"work_of_separation_J_per_m2": "The energy to part the interface into two relaxed slabs, with the film still strained.", "shortest_distance_across_A": "The shortest distance between an atom of the substrate and one of the film.", "contact_potential_eV": "The film's work function less the substrate's, on the bare faces that join."}, "search": ["the learned potential PET-MAD, with D3's dispersion, relaxed 32 placings, and has a work of separation of 2.73 J/m² for this one", "NbB ends, before relaxing and in one cell of its face, in NbB, NbB at 0.7 Å, NbB at 2.3 Å, NbB at 3.0 Å", "NbSb₂ ends, before relaxing and in one cell of its face, in Sb, Sb at 0.3 Å, Nb at 1.0 Å, Nb at 2.1 Å"], "other_endings": [], "bonding": "shortest distance across 2.39 Å (Sb–B, the film's atom first); contacts within 1.17 times their covalent radii and 0.7 Å of both atoms' shortest: Sb–B 2.4 per nm² at 2.39–2.41 Å, Nb–B 3.6 per nm² at 2.44–2.58 Å, Sb–Nb 14.6 per nm² at 2.66–3.27 Å, Nb–Nb 3.6 per nm² at 2.99–3.13 Å", "structure": {"cell_A": [[7.946, 4.509, 0.0], [-2.374, 9.018, 0.0], [0.0, 0.0, 40.32]], "symbols": "B Nb Nb B B Nb Nb B B Nb Nb B B Nb Nb B B Nb Nb B B Nb Nb B B Nb Nb B B Nb Nb B B Nb Nb B B Nb Nb B B Nb Nb B B Nb Nb B B Nb Nb B B Nb Nb B B Nb Nb B B Nb Nb B B Nb Nb B B Nb Nb B B Nb Nb B B Nb Nb B B Nb Nb B B Nb Nb B B Nb Nb B B Nb Nb B Sb Sb Nb Nb Sb Sb Sb Sb Nb Nb Sb Sb Sb Sb Nb Nb Sb Sb Sb Sb Nb Nb Sb Sb Sb Sb Nb Nb Sb Sb Sb Sb Nb Nb Sb Sb Sb Sb Nb Nb Sb Sb Sb Sb Nb Nb Sb Sb Sb Sb Nb Nb Sb Sb", "substrate_atoms": 96, "positions_from_the_learned_potential_A": [[1.22, 3.87, 6.83], [-2.25, 9.02, 6.93], [2.41, 1.82, 7.43], [0.12, 2.56, 7.45], [3.58, 3.25, 8.92], [1.29, 3.99, 9.14], [0.19, 1.23, 9.55], [2.47, 1.97, 9.76], [1.37, 2.65, 11.14], [3.66, 3.4, 11.33], [0.19, 9.67, 11.78], [0.28, 1.38, 11.97], [1.37, 11.1, 13.34], [1.46, 2.81, 13.53], [-2.0, 9.09, 13.98], [0.28, 9.82, 14.18], [1.55, 1.5, 15.54], [3.84, 2.23, 15.76], [1.55, 3.97, 16.15], [-1.93, 9.25, 16.34], [1.54, 9.89, 17.72], [1.6, 1.63, 17.91], [-0.65, 3.41, 18.37], [1.63, 4.14, 18.4], [0.03, 8.38, 6.83], [-1.06, 4.51, 6.93], [1.22, 6.33, 7.43], [-1.07, 7.07, 7.45], [2.39, 7.75, 8.92], [0.1, 8.5, 9.14], [-0.99, 5.74, 9.55], [1.29, 6.48, 9.76], [0.18, 7.16, 11.14], [2.47, 7.91, 11.33], [1.37, 5.16, 11.78], [-0.91, 5.89, 11.97], [2.56, 6.59, 13.34], [0.28, 7.32, 13.53], [-0.82, 4.57, 13.98], [1.47, 5.32, 14.17], [0.37, 6.0, 15.53], [2.64, 6.74, 15.78], [0.36, 8.49, 16.19], [-0.74, 4.72, 16.37], [2.73, 5.38, 17.76], [0.41, 6.16, 17.88], [-1.84, 7.98, 18.3], [0.43, 8.69, 18.54], [4.6, 8.38, 6.83], [3.51, 4.51, 6.93], [5.79, 6.33, 7.43], [3.5, 7.07, 7.45], [6.96, 7.75, 8.92], [4.67, 8.5, 9.14], [3.57, 5.74, 9.55], [5.85, 6.48, 9.76], [4.75, 7.16, 11.14], [7.04, 7.91, 11.33], [5.94, 5.16, 11.78], [3.66, 5.89, 11.97], [7.13, 6.59, 13.34], [4.84, 7.32, 13.53], [3.75, 4.58, 13.99], [6.03, 5.33, 14.18], [4.92, 6.01, 15.58], [7.2, 6.74, 15.76], [4.91, 8.49, 16.21], [3.83, 4.73, 16.4], [7.26, 5.41, 17.81], [4.98, 6.18, 18.02], [2.69, 7.96, 18.53], [5.04, 8.63, 18.52], [5.78, 3.87, 6.83], [2.32, 9.02, 6.93], [4.6, 10.84, 7.43], [2.31, 11.58, 7.45], [5.77, 12.26, 8.92], [5.86, 3.99, 9.14], [2.39, 10.25, 9.55], [4.67, 10.99, 9.76], [3.56, 11.67, 11.14], [5.85, 12.41, 11.33], [4.75, 9.67, 11.78], [2.47, 10.4, 11.97], [5.94, 11.1, 13.34], [3.66, 11.83, 13.53], [2.56, 9.08, 14.0], [4.84, 9.82, 14.18], [3.74, 10.51, 15.56], [6.02, 11.24, 15.74], [6.11, 3.99, 16.15], [2.64, 9.22, 16.4], [6.12, 9.92, 17.77], [3.81, 10.69, 17.95], [3.89, 3.36, 18.37], [6.21, 4.1, 18.41], [4.47, 4.68, 33.49], [0.53, 9.93, 33.26], [1.99, 3.59, 32.47], [-0.34, 7.78, 31.38], [1.12, 1.42, 30.84], [4.02, 3.61, 30.46], [3.04, 6.1, 28.48], [1.44, 2.27, 28.16], [3.96, 3.44, 27.53], [-1.8, 9.16, 26.39], [0.72, 10.33, 25.77], [2.56, 4.99, 25.45], [-1.86, 8.96, 23.37], [3.31, 2.05, 23.05], [2.5, 4.77, 22.54], [0.1, 9.0, 20.99], [1.67, 2.9, 20.44], [4.59, 4.93, 20.58], [1.03, 6.18, 33.49], [-0.53, 2.42, 33.26], [6.5, 9.6, 32.47], [6.54, 4.77, 31.38], [5.62, 7.43, 30.84], [0.58, 5.11, 30.46], [-0.4, 7.61, 28.48], [5.94, 8.28, 28.16], [0.52, 4.94, 27.53], [5.08, 6.15, 26.39], [-0.35, 2.81, 25.77], [-0.88, 6.49, 25.45], [5.03, 6.01, 23.45], [-0.01, 3.52, 23.08], [-0.83, 6.25, 22.6], [7.21, 5.95, 21.05], [6.16, 8.68, 20.75], [1.2, 6.34, 20.55], [5.54, 12.2, 33.49], [3.97, 8.43, 33.26], [3.06, 11.11, 32.47], [3.1, 6.28, 31.38], [2.18, 8.94, 30.84], [5.09, 11.12, 30.46], [6.48, 4.6, 28.48], [2.5, 9.79, 28.16], [5.02, 10.96, 27.53], [1.64, 7.65, 26.39], [4.16, 8.83, 25.77], [6.0, 3.49, 25.45], [1.62, 7.49, 23.43], [4.44, 9.7, 23.15], [5.8, 3.34, 22.62], [3.66, 7.57, 21.36], [2.61, 10.31, 20.54], [5.41, 12.02, 20.77]], "relaxed_positions_A": [[1.22, 3.87, 6.83], [-2.25, 9.02, 6.93], [2.41, 1.82, 7.43], [0.12, 2.56, 7.45], [3.58, 3.25, 8.92], [1.29, 3.99, 9.14], [0.19, 1.23, 9.55], [2.47, 1.97, 9.76], [1.37, 2.65, 11.14], [3.66, 3.4, 11.33], [0.19, 9.67, 11.78], [0.28, 1.38, 11.97], [1.37, 11.1, 13.34], [1.46, 2.81, 13.53], [-2.0, 9.09, 13.98], [0.29, 9.83, 14.18], [1.57, 1.5, 15.54], [3.86, 2.23, 15.76], [1.56, 3.98, 16.14], [-1.9, 9.25, 16.35], [1.57, 9.9, 17.74], [1.65, 1.62, 17.92], [-0.63, 3.43, 18.38], [1.64, 4.15, 18.38], [0.03, 8.38, 6.83], [-1.06, 4.51, 6.93], [1.22, 6.33, 7.43], [-1.07, 7.07, 7.45], [2.39, 7.75, 8.92], [0.1, 8.5, 9.14], [-0.99, 5.74, 9.55], [1.29, 6.48, 9.76], [0.18, 7.16, 11.14], [2.47, 7.91, 11.33], [1.37, 5.16, 11.78], [-0.91, 5.89, 11.97], [2.56, 6.59, 13.34], [0.28, 7.32, 13.53], [-0.82, 4.58, 13.97], [1.48, 5.33, 14.17], [0.38, 6.0, 15.52], [2.66, 6.74, 15.76], [0.39, 8.51, 16.19], [-0.71, 4.74, 16.35], [2.74, 5.39, 17.76], [0.46, 6.17, 17.86], [-1.81, 7.98, 18.3], [0.47, 8.68, 18.54], [4.6, 8.38, 6.83], [3.51, 4.51, 6.93], [5.79, 6.33, 7.43], [3.5, 7.07, 7.45], [6.96, 7.75, 8.92], [4.67, 8.5, 9.14], [3.57, 5.74, 9.55], [5.85, 6.48, 9.76], [4.75, 7.16, 11.14], [7.04, 7.91, 11.33], [5.94, 5.16, 11.78], [3.66, 5.89, 11.97], [7.13, 6.59, 13.34], [4.84, 7.32, 13.53], [3.76, 4.59, 13.99], [6.04, 5.32, 14.18], [4.94, 6.01, 15.58], [7.22, 6.74, 15.75], [4.94, 8.51, 16.2], [3.85, 4.74, 16.39], [7.32, 5.47, 17.81], [5.01, 6.15, 17.99], [2.73, 7.97, 18.59], [5.11, 8.67, 18.48], [5.78, 3.87, 6.83], [2.32, 9.02, 6.93], [4.6, 10.84, 7.43], [2.31, 11.58, 7.45], [5.77, 12.26, 8.92], [5.86, 3.99, 9.14], [2.39, 10.25, 9.55], [4.67, 10.99, 9.76], [3.56, 11.67, 11.14], [5.85, 12.41, 11.33], [4.75, 9.67, 11.78], [2.47, 10.4, 11.97], [5.94, 11.1, 13.34], [3.66, 11.83, 13.53], [2.57, 9.09, 13.99], [4.85, 9.82, 14.18], [3.76, 10.52, 15.57], [6.04, 11.25, 15.72], [6.13, 4.01, 16.2], [2.68, 9.23, 16.41], [6.17, 9.95, 17.76], [3.86, 10.69, 17.97], [3.89, 3.38, 18.39], [6.28, 4.18, 18.49], [4.25, 4.73, 33.59], [0.31, 9.98, 33.36], [1.77, 3.64, 32.57], [-0.56, 7.83, 31.48], [0.89, 1.47, 30.94], [3.8, 3.66, 30.56], [2.81, 6.15, 28.58], [1.21, 2.32, 28.26], [3.74, 3.49, 27.64], [-2.02, 9.2, 26.49], [0.5, 10.38, 25.87], [2.34, 5.04, 25.55], [-2.04, 9.01, 23.33], [3.2, 2.1, 23.09], [2.28, 4.83, 22.6], [-0.01, 9.03, 21.05], [1.61, 2.94, 20.45], [4.47, 5.02, 20.64], [0.81, 6.23, 33.59], [-0.76, 2.46, 33.36], [6.27, 9.65, 32.57], [6.31, 4.82, 31.48], [5.4, 7.48, 30.94], [0.36, 5.16, 30.56], [-0.63, 7.66, 28.58], [5.72, 8.33, 28.26], [0.3, 4.99, 27.64], [4.86, 6.2, 26.49], [-0.57, 2.86, 25.87], [-1.1, 6.54, 25.55], [4.74, 6.01, 23.62], [-0.21, 3.6, 23.14], [-1.1, 6.22, 22.66], [7.31, 5.6, 20.25], [5.85, 8.27, 20.74], [0.91, 6.34, 20.58], [5.32, 12.25, 33.59], [3.75, 8.48, 33.36], [2.83, 11.16, 32.57], [2.87, 6.32, 31.48], [1.96, 8.98, 30.94], [4.86, 11.17, 30.56], [6.25, 4.65, 28.58], [2.28, 9.84, 28.26], [4.8, 11.01, 27.64], [1.42, 7.7, 26.49], [3.94, 8.87, 25.87], [5.78, 3.53, 25.55], [1.3, 7.49, 23.59], [4.21, 9.7, 23.22], [5.73, 3.39, 22.64], [3.27, 7.55, 21.61], [2.52, 10.29, 20.53], [5.26, 11.79, 20.71]], "largest_force_eV_per_A": 0.063}, "notes_on_the_results": {"warnings": ["NbSb₂ has few states at its Fermi level, which its faces, strain or doping can therefore move, and it's calculated without spin–orbit coupling.", "The joined cell has rearranged, moving an atom of Nb in NbSb₂ by 1.4 Å, and another search could end elsewhere."]}, "run_times": ["structure search with the learned potential PET-MAD and D3 (150 atoms): 154 s on 16 vCPUs (Intel Xeon).", "r²SCAN+rVV10 relaxation of a slab in our DFT code, 3 runs (54 to 150 atoms): 70 to 355 s each on 16 vCPUs (Intel Xeon).", "r²SCAN+rVV10 single point of a slab in our DFT code (150 atoms): 323 s on 60 vCPUs (Intel Xeon).", "r²SCAN+rVV10 single point of a slab in our DFT code, 2 runs (54 to 96 atoms): 105 to 138 s each on 16 vCPUs (Intel Xeon)."]}